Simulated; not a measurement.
{"formula": "AgAuF4", "space_group": "I4/mcm", "property": "Seebeck coefficient against doping and temperature", "of": {"carriers": "electrons"}, "method": {"name": "Boltzmann equation at a constant relaxation time, on HSE06's bands with spin–orbit coupling, as our own script fitted them to its levels and r²SCAN's", "program": "The DFT code and BoltzTraP2 26.3.1"}, "notes": ["BoltzTraP2 interpolated the bands from 50 k-points that symmetry leaves distinct, and misses further points near the edges by about 2 meV.", "Each mass is that of one parabolic band with as many electrons and the same conductivity or Seebeck coefficient.", "The values without an axis are for grains of all orientations side by side.", "While one sign of carrier conducts, the coefficient depends on how the relaxation time changes with energy, and not on its length. The second set of values has scattering in proportion to the density of states, which in doped crystals missed measurements by more, nearly always falling short, and sometimes had the wrong sign.", "Doping only moves the Fermi level in the static crystal's bands, which is crude at 10²¹ per cm³. Phonon drag and polarons are left out, and whether the crystal can be so doped or so heated isn't calculated.", "The remaining notes are on the crystal's structure and ground state.", "r²SCAN puts Cu's and Ag's filled d levels too high, so such a compound's gap is typically 1 to 2 eV too narrow, and can close."], "caution": "Some of these results are doubtful; see the notes after them.", "values": {"net_doping_per_cm3": [1e+18, 1e+19, 1e+20, 1e+21], "seebeck_coefficient_microvolt_per_K": {"300 K": [-632, -435, -249, -110], "600 K": [-753, -555, -359, -179], "900 K": [-805, -607, -409, -217]}, "seebeck_coefficient_with_scattering_by_density_of_states_microvolt_per_K": {"300 K": [-537, -341, -157, -40], "600 K": [-656, -458, -264, -96], "900 K": [-727, -529, -332, -148]}, "seebeck_coefficient_by_axis_microvolt_per_K": {"a": {"300 K": [-624, -427, -243, -113], "600 K": [-756, -558, -362, -185], "900 K": [-810, -612, -414, -223]}, "c": {"300 K": [-636, -439, -252, -109], "600 K": [-752, -554, -358, -176], "900 K": [-803, -604, -407, -214]}}, "conductivity_over_relaxation_time_1e18_per_ohm_m_s": {"300 K": [0.013, 0.13, 1.2, 10], "600 K": [0.0095, 0.094, 0.93, 8.2], "900 K": [0.007, 0.07, 0.69, 6.3]}, "conductivity_over_relaxation_time_by_axis_1e18_per_ohm_m_s": {"a": {"300 K": [0.0064, 0.064, 0.6, 4.9], "600 K": [0.0046, 0.046, 0.45, 4.0], "900 K": [0.0035, 0.035, 0.35, 3.2]}, "c": {"300 K": [0.026, 0.26, 2.5, 21], "600 K": [0.019, 0.19, 1.9, 17], "900 K": [0.014, 0.14, 1.4, 13]}}, "fermi_level_above_the_conduction_band_bottom_eV": {"300 K": [-0.12, -0.06, 0.01, 0.1], "600 K": [-0.32, -0.2, -0.08, 0.06], "900 K": [-0.54, -0.37, -0.19, 0.01]}, "conductivity_mass_in_electron_masses": {"300 K": [2.2, 2.2, 2.3, 2.7], "600 K": [3.0, 3.0, 3.0, 3.4], "900 K": [4.0, 4.0, 4.1, 4.4]}, "seebeck_mass_in_electron_masses": {"300 K": [2.9, 2.9, 3.1, 4.0], "600 K": [3.7, 3.7, 3.8, 4.0], "900 K": [3.7, 3.7, 3.7, 3.7]}, "highest_power_factor_over_relaxation_time_1e10_W_per_m_K2_s": {"300 K": 13, "600 K": 26, "900 K": 30}, "doping_at_that_power_factor_per_cm3": {"300 K": 9e+20, "600 K": 1e+21, "900 K": 1e+21}, "seebeck_coefficient_at_that_power_factor_microvolt_per_K": {"300 K": -116, "600 K": -179, "900 K": -217}, "gap_of_these_bands_eV": 2.66}, "structure": {"cell": {"a": 5.731, "c": 10.746}, "sites": [["Ag", "4a", 0, 0, 0.25], ["Au", "4d", 0, 0.5, 0], ["F", "16l", 0.1709, 0.6709, 0.1277]], "relaxed_in": "r²SCAN", "starting_structure": "a measured one from the Crystallography Open Database"}, "ground_state": {"method": "r²SCAN", "program": "dft", "energy_above_hull_meV_per_atom": 0, "magnetic_order": "none"}, "notes_on_the_results": {"notes": ["The bands are r²SCAN's, corrected by a fit to HSE06's own levels at 36 k-points. Near the edges the fit misses a point that is left out of it by about 4 meV, on average.", "The bands have a gap of 2.66 eV, against a gap of 1.25 eV in r²SCAN with spin–orbit coupling.", "Within 0.3 eV of their bottom, the conduction bands have minima at Γ (one valley) and at Γ (one valley, 0.07 eV higher).", "The highest power factor is sought among the dopings of 10¹⁷ to 10²¹ per cm³ that give the coefficient the carriers' own sign, and leave the Fermi level within 0.5 eV of the gap. At 600 and 900 K it is still rising at one of those limits."], "on_the_method": {"known_error": "In our only tests with gaps over 1 eV in r²SCAN, on three oxides and TiCoSb, whose gaps reach 2.2 eV, it fell short of all 14 measured coefficients, typically by a third."}}, "run_times": {"this_property": ["r²SCAN+SOC single point with band energies, 3 runs (12 atoms, 75 k-points): from 9 s (bands at 6 k-points) to 19 s (bands at 48 k-points) on 16 vCPUs (AMD EPYC), summing to 39 s.", "Gaussian-process model of a hybrid's correction to the bands, 3 runs: 1 s each on 4 vCPUs (Intel Xeon), summing to 3 s.", "HSE06+SOC single point with band energies, 2 runs (12 atoms, 3×3×3 k-mesh, light settings): 1.8 min (bands at 18 k-points) and 1.9 min (bands at 12 k-points) on 16 vCPUs (AMD EPYC).", "BoltzTraP2, band interpolation and Boltzmann transport (12 atoms, 12 bands, 50 irreducible k-points): 6 s on 4 vCPUs (Intel Xeon).", "BoltzTraP2, band interpolation and search for valleys (12 atoms, 12 bands, 50 irreducible k-points): 2 s on 4 vCPUs (Intel Xeon).", "Together these used 71 vCPU-minutes."]}}